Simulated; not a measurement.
{"formula": "EuTe", "space_group": "Fm-3m", "property": "relaxed structure and ground state", "method": {"name": "r²SCAN+D4", "program": "dft", "in_general": "The crystal is relaxed with density functional theory in a plane-wave PAW code, using r²SCAN+D4, with spin. That is r²SCAN, a meta-GGA functional, with the D4 correction for dispersion forces. DFT starts from a learned potential's guess (PET-MAD or PET-OMat) where that lies near the starting structure, and from the starting structure too where the guess goes far. A few collinear magnetic orders are tried wherever a moment survives, and the relaxation keeps the starting symmetry unless such an order lowers it. All this is at 0 K, for perfectly ordered crystals, without zero-point energy, spin–orbit coupling or a Hubbard U. D4 adds an attraction between pairs of atoms, whose strength goes by their elements, their numbers of neighbours and their estimated charges, and a term for triples. For many elements the pairs' strength can change abruptly with the number of neighbours, which put steps of up to 40 meV per atom in the energies of their measured crystals as we scaled the cells. Such steps turned up with Be, Na, Mg, K, Ca, Cr, Mn, Fe, Co, Ni, Rb, Sr, Tc, Ru, Pd, In, Sn, Cs, Ba, Eu, Re, Os, Tl and Pb, though seldom with some of them. Smaller ones, of up to about 7 meV per atom, also turned up with some of the other elements, most often Mo and W.", "caveats": ["r²SCAN can make the volume of a compound of divalent Eu 5% too small. It also binds trivalent Eu too weakly, by about 0.6 eV for each Eu atom beyond its usual error, in our test against measurement.", "The ground state's runs didn't search the filling of the open d or f shell, so a state of lower energy, perhaps with a gap, may have been missed."]}, "notes": ["r²SCAN can make the volume of a compound of divalent Eu 5% too small. It also binds trivalent Eu too weakly, by about 0.6 eV for each Eu atom beyond its usual error, in our test against measurement.", "The dispersion term of r²SCAN+D4 can change abruptly with an atom's number of neighbours. As we scaled measured crystals' cells, this put steps of up to 4 meV per atom in the energies of some with Eu. We didn't check this crystal or its elements' references for such a step. One could make its cell and energy wrong."], "structure": {"cell": {"a": 6.532}, "sites": [["Eu", "4a", 0, 0, 0], ["Te", "4b", 0.5, 0.5, 0.5]], "relaxed_in": "r²SCAN+D4", "starting_structure": "a measured one from the Crystallography Open Database", "before_relaxation": {"space_group": "Fm-3m", "cell": {"a": 6.572}, "sites": [["Eu", "4a", 0, 0, 0], ["Te", "4b", 0.5, 0.5, 0.5]]}}, "values": {"volume_Å3_per_atom": 34.84, "density_g_per_cm3": 6.66, "formation_energy_eV_per_atom": -1.976, "band_gap_eV": 0.0, "magnetic_order": "ferromagnetic", "net_spin_moment_μB_per_formula_unit": 7.0, "largest_atomic_spin_moment_μB": 6.9}, "measured": ["Measured at an unlisted temperature: a = 6.572 Å (Klemm and Senff, Zeitschrift für anorganische und allgemeine Chemie, 1939; COD 1010578). Cells that old were often given in kX units, and so may be 0.2% too short. The relaxed volume is 1.8% smaller."], "notes_on_the_results": {"notes": ["Relaxed EuTe: space group Fm-3m, 2 atoms in the primitive cell, 34.84 Å³ per atom, 6.66 g/cm³", "Neighbours: Eu has 6 Te at 3.27 Å [EuTe₆ octahedron]. Te has 6 Eu at 3.27 Å.", "Formation energy: −1.976 eV per atom, from distorted bcc Eu (space group Cmme, antiferromagnetic in r²SCAN+D4) and trigonal Te (space group P3_121).", "Magnetism: ferromagnetic, with a net moment of 7.00 μB per formula unit (μ₀M = 1.171 T). The pairs that Te bridges at over 140° are Eu–Te–Eu at 6.53 Å (180°). The moments within atomic spheres, whose radii are about 0.4 of each atom's shortest bond and so grow with it, are Eu 6.90, Te −0.07 μB.", "This is the lowest state found from five collinear starts. On the structure relaxed from parallel spins, rougher runs with fewer k-points give the states these energies in meV per Eu, by the share of Eu–Eu pairs that are opposed: parallel, 0; half at 4.62 Å and all at 6.53 Å, +10.1; half at 4.62 Å and 2/3 at 6.53 Å, +11.6; 2/3 at 4.62 Å and none at 6.53 Å, +15.7. With each relaxed and with the full k-points, the best other state lies 9.5 meV per Eu higher. The list leaves out further states, from +15.8 up.", "Band gap (r²SCAN+D4): none, as the valence and conduction bands overlap, by at least 0.21 eV. The density of states at the Fermi level, averaged over about 0.1 eV, is 0.18 per eV per atom. Its spin polarisation is 100%, in favour of the majority spin. It is a half-metal: the minority spin has a gap of 2.00 eV, with the Fermi level 1.81 eV above the gap's lower edge. But r²SCAN puts europium's filled 4f states too high, which often closes a gap, and makes what is said of the two spins unreliable. The electrons here nearly fill whole bands, so the real crystal may well be a semiconductor."], "on_the_method": {"caveats": ["The density of states at the Fermi level, averaged over about 0.1 eV, is 0.18 per eV per atom. Its spin polarisation is 100%, in favour of the majority spin. It is a half-metal: the minority spin has a gap of 2.00 eV, with the Fermi level 1.81 eV above the gap's lower edge. But r²SCAN puts europium's filled 4f states too high, which often closes a gap, and makes what is said of the two spins unreliable."]}}, "run_times": {"this_calculation": ["r²SCAN+D4 single point, 6 runs (spin-polarised): from 3 s (2 atoms, 5×5×5 k-mesh) to 73 s (8 atoms, 256 k-points, light settings) on 4 vCPUs (Intel Xeon), summing to 2.3 min.", "r²SCAN+D4 single point (8 atoms, 256 k-points, spin-polarised, light settings): 42 s on 16 vCPUs (Intel Xeon).", "r²SCAN+D4 relaxation, 3 runs (2 atoms, spin-polarised): from 19 s (11×11×11 k-mesh, 4 steps) to 51 s (15×15×15 k-mesh, 4 steps) on 4 vCPUs (Intel Xeon), summing to 1.9 min.", "r²SCAN+D4 relaxation (4 atoms, 1,728 k-points, spin-polarised, 4 steps): 1.8 min on 16 vCPUs (Intel Xeon).", "r²SCAN+D4 single point with band energies, 5 runs (2 atoms, 3,456 k-points, spin-polarised): from 23 s (bands at 8 k-points) to 33 s (bands at 332 k-points) on 4 vCPUs (Intel Xeon), summing to 2.2 min.", "Together these used 65 vCPU-minutes."]}}